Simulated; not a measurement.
{"formula": "YNiSb", "space_group": "F-43m", "property": "the gap and the moments in a hybrid functional", "method": {"name": "a hybrid functional, starting from the crystal as relaxed in r²SCAN", "program": "dft", "settings": {"hybrid": "r2SCANh"}, "run_in": "r²SCANh", "as_run": ["The DFT code calculated the crystal as relaxed in r²SCAN, with no atom moved, in r²SCANh, which has 10% exact exchange at every range, with the rest of exchange and correlation from r²SCAN."], "in_general": "Bands and any moments are made self-consistent in the hybrid from the ground state's magnetic order, with atoms held and without spin–orbit coupling. The less a crystal screens, the more exact exchange it needs. In our tests against 125 nonmagnetic solids' measured gaps, HSE06 was mostly nearer where PBE0 gave under 5 eV, which averaged 0.5 too wide. PBE0 was nearer above. Beyond 6.5 eV both fell short. The DFT code gives the levels and the moments, and our own scripts find the band edges among them."}, "notes": ["The DFT code calculated the crystal as relaxed in r²SCAN, with no atom moved, in r²SCANh, which has 10% exact exchange at every range, with the rest of exchange and correlation from r²SCAN."], "values": {"band_gap_by_r²SCANh_in_eV": 0.68}, "structure": {"cell": {"a": 6.33}, "sites": [["Y", "4a", 0, 0, 0], ["Ni", "4c", 0.25, 0.25, 0.25], ["Sb", "4b", 0.5, 0.5, 0.5]], "relaxed_in": "r²SCAN", "starting_structure": "a measured one from the Crystallography Open Database"}, "notes_on_the_results": {"notes": ["Band gap (r²SCANh): 0.68 eV, indirect, from Γ to X. The least direct gap is 1.62 eV, at a point near k = (0.13, 0.04, 0.01). r²SCAN's own gap is 0.40 eV, and its least direct gap is 1.30 eV. Here k is in the reciprocal axes of the conventional cell."]}, "run_times": {"this_calculation": ["r²SCANh single point (3 atoms, 6×6×6 k-mesh): 5 s on 16 vCPUs (AMD EPYC).", "r²SCANh single point with band energies (3 atoms, 6×6×6 k-mesh, bands at 1 k-point): 19 s on 16 vCPUs (Intel Xeon).", "Together these used 6.4 vCPU-minutes."]}}